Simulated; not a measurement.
{"formula": "Ba2AgP", "space_group": "R-3m", "property": "orbital make-up of the electronic states", "method": {"name": "r²SCAN+rVV10, with Löwdin's projections of the states", "program": "our DFT code", "known_error": "In our tests on 61 crystals, our DFT code and VASP agreed within 0.05 eV on a centre and 1 point on a share nine times in ten, but another choice of orbitals often changes a share by 10 to 60% of itself, and typically moves a centre by 0.1 eV, or by 0.3 for an early metal's d and 0.7 for a metal's p."}, "notes": ["Our DFT code projects the states on free atoms' orbitals, made orthogonal by Löwdin's method, and our own script averages over energy, so counts and shares are approximate.", "A shell's centre is the mean energy of the middle 80% of its filled states, over all its element's atoms, and its marks are the means around their 10% and 90% points. Its count includes its share of the bonds, so a formally empty shell has one too.", "Energies are from the valence-band top, and states are counted down to −12 eV, or −17 for Ba 5p and P 3p. A shell may have gaps between its marks, so its centre is a mean and needn't be a level. Weight in a distant band can pull a mark far out, and the centre too.", "The shares of the highest filled and the lowest empty state are means over any states that are degenerate with them. Those within 0.3 eV can differ, since a flatter band nearby can outweigh that state.", "The empty d shell of Ba is projected on for the shares, and not for the counts.", "The d shell of Ba is wide enough to take in part of the neighbours' states, so its weight in the filled states can be too high.", "These states are calculated without spin–orbit coupling, which would split Ba 5p."], "caution": "Some of these results are doubtful; see the notes after them.", "values": {"filled_shells": {"Ba 5p": {"electrons_per_atom": 6.0, "centre_eV": -12.73, "lower_mark_eV": -13.0, "upper_mark_eV": -12.5}, "Ag 4d": {"electrons_per_atom": 10.0, "centre_eV": -3.94, "lower_mark_eV": -4.0, "upper_mark_eV": -3.9}, "P 3p": {"electrons_per_atom": 4.9, "centre_eV": -0.38, "lower_mark_eV": -1.3, "upper_mark_eV": -0.1}}, "shares_within_0.3_eV_of_the_valence_band_top_percent": {"P 3p": 67, "Ba 5d": 23, "the rest": 10}, "shares_within_0.3_eV_of_the_conduction_band_bottom_percent": {"Ba 5d": 55, "P 3p": 5, "the rest": 40}, "shares_of_the_highest_filled_state_percent": {"P 3p": 65, "Ba 5d": 10, "the rest": 25}, "shares_of_the_lowest_empty_state_percent": {"Ba 5d": 55, "the rest": 45}}, "structure": {"cell": {"a": 4.685, "c": 23.815}, "sites": [["Ba", "6c", 0, 0, 0.2371], ["Ag", "3a", 0, 0, 0], ["P", "3b", 0, 0, 0.5]], "relaxed_in": "r²SCAN+rVV10", "starting_structure": "a calculated one from the Alexandria database"}, "ground_state": {"method": "r²SCAN+rVV10", "program": "our DFT code", "energy_above_hull_meV_per_atom": 129, "magnetic_order": "none"}, "notes_on_the_results": {"notes": ["The highest energy at which Ba 5p holds most of the states is −12.51 eV, and the next band begins 4.60 eV above that.", "The rest of the states lies in shells that aren't named, such as most elements' outer s, or in no orbital, as between the atoms. At the conduction-band bottom it is so large that the named shells are a poor description. Most metals' empty p shells aren't projected on, so their neighbours' counts and shares take in part of that weight.", "The remaining notes are on the crystal's structure and ground state.", "At its size, the gap in r²SCAN+rVV10 is typically 20 to 40% too narrow, by our tests, and can be under half the real one."]}, "run_times": {"this_property": ["Our DFT code, r²SCAN+rVV10 single point with density of states, 2 runs (4 atoms, 8×8×8 k-mesh, 14×14×14 k-mesh for the density of states): 13 to 15 s each on 16 vCPUs (AMD EPYC).", "Of these, the runs added for the analysis of the shells (methods run: r²SCAN+rVV10) used 3.5 vCPU-minutes.", "Of these, the runs added for the analysis of the band edges (methods run: r²SCAN+rVV10) used 4.0 vCPU-minutes.", "A calculation may also rest on runs that weren't added for it."]}}